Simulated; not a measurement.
{"material": "Al0.67Sc0.33N with P on 8.33% of the anion sites, stress-free", "wanted": "its permittivity, stiffness and piezoelectric constants", "series": ["Wurtzites with 4 P on anion sites, in a cell of 48 formula units, stress-free: the host changes", "Al0.67Sc0.33N with n P on anion sites, in a cell of 48 formula units, stress-free: the number n changes"], "method": "Plane-wave PAW DFT in our DFT code, at 0 K, in a neutral periodic cell of 48 formula units, Al32Sc16P4N44, with a smooth cutoff centred at 570 eV (510 in HSE06). Structures were searched with the learned potential PET-MAD, and relaxed on the forces of r²SCAN+rVV10. The cations are in one fixed quasi-random arrangement. Vacancies and guest anions are on the lowest sites that a search of the stress-free phase found. The cell's a and c are relaxed, and it keeps its hexagonal shape. Values in r²SCAN, PBEsol, LDA and HSE06 are each relaxed again in that functional, on its own lattice. Gaps are between the last filled and the first empty level on four k-points that include Γ, after a search for lower electronic states. Optical permittivities and Born charges are by perturbation theory, on k-points that our DFT code refines. The ions' harmonic response, the stiffness and the Berry phases are by finite differences on the k-point (¼, ¼, ¼), and in HSE06 on those four points.", "definitions": "Permittivities are relative and at fixed strain, stiffnesses are at fixed field, and piezoelectric constants are the proper ones. All are those of one domain, with no part from moving walls, hopping defects or a change of phase. Axis 3 is c, from a cation to the anion that it bonds along c, and the tensors are averaged about it. d33f = e33/C33 and e31f = e31 − e33·C13/C33 are a clamped film's, kt² = e33²/(e33² + ε₀·ε33·C33), and the sound speed is the longitudinal one at open circuit. The effective polar frequency is that at which one vibration with all the Born charges' strength would give the ions' part of the permittivity. The shifts are means along axis 3, for a field or a strain along it, and linearity is tested only there. Coordinations are Hoppe's effective ones.", "known_errors": ["Mean errors of r²SCAN+rVV10 against measurements at room temperature, with marks that were set beforehand: undoped wurtzites' stiffness, 5% on 15 values (mark 10%); undoped wurtzites' piezoelectric constants, 17% on 6 values (mark 20%); undoped wurtzites' static permittivity, 8% on 5 values (mark 15%); AlScN's stiffness, 5% on 14 values (mark 10%) and 8% on 6 changes with doping (mark 50%); AlScN's piezoelectric constants e, 10% on 11 values (mark 20%) and 22% on 2 changes with doping (mark 50%); AlScN's piezoelectric constants d, 13% on 7 values (mark 30%); d33 in wurtzite alloys other than AlScN, 57% on 4 values (mark 30%), which misses; their gain in d33, 37% on 6 changes with doping (mark 50%); AlN alloys' coupling, 36% on 7 values (mark 30%) and 65% on 2 changes with doping (mark 50%), which misses; AlN alloys' sound speed, 6% on 5 values (mark 7%) and 20% on 3 changes with doping (mark 50%); AlN alloys' static permittivity, 19% on 8 values (mark 20%); wurtzites' optical permittivity, 12% on 11 values (mark 10%) and 37% on 5 changes with doping (mark 50%), which misses.", "For AlN and its alloys alone, the sizes were off by these amounts: static permittivity −35 to +15% (9 values); constants e −13 to +24% (14 values); constants d −22 to +28% (9 values); coupling −4 to +94% (7 values); stiffness −16 to +14% (19 values); optical permittivity −6 to −3% (3 values).", "Most alloys' measured values are films' or resonators', and laboratories differ by up to about half, so that error may not all be the method's. Strained films, GaN's piezoelectric constants and hosts other than AlN, GaN and ZnO weren't checked against measurements.", "Against denser k-meshes, in three alloys, the semilocal permittivities, stiffnesses and e33 moved by 0.2% at most, and the shears' e by under 2%.", "In 8 polar cells VASP, along our DFT code's patterns of shifts, differed on average by 12.6% in the ions' part of ε33, 1.2% in e33 and 0.3% in C33.", "In 12 nitride alloys, the standard deviation between two or three quasi-random arrangements was 0 to 8% in e33, 1 to 12% in d33f and 0 to 5% in ε33."], "phases": {"wurtzite": {"static_permittivity_33": {"r²SCAN+rVV10": 13.91, "r²SCAN": 14.0, "PBEsol": 15.06, "LDA": 14.81, "HSE06": 13.64}, "static_permittivity_11": {"r²SCAN+rVV10": 10.42, "r²SCAN": 10.46, "PBEsol": 11.16, "LDA": 10.99, "HSE06": 10.2}, "optical_permittivity_33": {"r²SCAN+rVV10": 5.89, "r²SCAN": 5.86, "PBEsol": 6.54, "LDA": 6.53, "HSE06": 5.55}, "optical_permittivity_11": {"r²SCAN+rVV10": 5.44, "r²SCAN": 5.41, "PBEsol": 5.97, "LDA": 5.95, "HSE06": 5.16}, "e33_C_per_m2": {"r²SCAN+rVV10": 1.87, "r²SCAN": 1.79, "PBEsol": 1.98, "LDA": 2.09, "HSE06": 1.85}, "e31_C_per_m2": {"r²SCAN+rVV10": -0.6, "r²SCAN": -0.58, "PBEsol": -0.63, "LDA": -0.66, "HSE06": -0.59}, "e15_C_per_m2": {"r²SCAN+rVV10": -0.23, "r²SCAN": -0.21, "PBEsol": -0.24, "LDA": -0.25, "HSE06": -0.22}, "d33_pm_per_V": {"r²SCAN+rVV10": 12.1, "r²SCAN": 11.4, "PBEsol": 14.8, "LDA": 15.4, "HSE06": 11.9}, "d31_pm_per_V": {"r²SCAN+rVV10": -4.6, "r²SCAN": -4.3, "PBEsol": -5.5, "LDA": -5.7, "HSE06": -4.5}, "d15_pm_per_V": {"r²SCAN+rVV10": -2.5, "r²SCAN": -2.4, "PBEsol": -2.9, "LDA": -2.9, "HSE06": -2.4}, "d33f_pm_per_V": {"r²SCAN+rVV10": 7.8, "r²SCAN": 7.45, "PBEsol": 9.1, "LDA": 9.3, "HSE06": 7.72}, "e31f_C_per_m2": {"r²SCAN+rVV10": -1.49, "r²SCAN": -1.41, "PBEsol": -1.65, "LDA": -1.78, "HSE06": -1.46}, "thickness_coupling_kt2_percent": {"r²SCAN+rVV10": 10.6, "r²SCAN": 9.7, "PBEsol": 11.9, "LDA": 12.9, "HSE06": 10.6}, "C33_GPa": {"r²SCAN+rVV10": 239, "r²SCAN": 241, "PBEsol": 218, "LDA": 225, "HSE06": 240}, "C11_GPa": {"r²SCAN+rVV10": 290, "r²SCAN": 289, "PBEsol": 274, "LDA": 287, "HSE06": 292}, "C12_GPa": {"r²SCAN+rVV10": 145, "r²SCAN": 141, "PBEsol": 142, "LDA": 151, "HSE06": 143}, "C13_GPa": {"r²SCAN+rVV10": 114, "r²SCAN": 111, "PBEsol": 112, "LDA": 120, "HSE06": 113}, "C44_GPa": {"r²SCAN+rVV10": 89, "r²SCAN": 89, "PBEsol": 82, "LDA": 86, "HSE06": 90}, "sound_speed_along_c_km_per_s": {"r²SCAN+rVV10": 8.99, "r²SCAN": 8.99, "PBEsol": 8.64, "LDA": 8.71, "HSE06": 9.0}, "gap_eV": {"r²SCAN+rVV10": 2.25, "r²SCAN": 2.28, "PBEsol": 1.86, "LDA": 1.78, "HSE06": 2.91}, "lattice_constants_A": {"r²SCAN+rVV10": [3.317, 5.093], "r²SCAN": [3.321, 5.105], "PBEsol": [3.32, 5.08], "LDA": [3.295, 5.032], "HSE06": [3.318, 5.094]}, "what_explains_them_in_r²SCAN+rVV10": {"c_over_a": 1.535, "mean_u": 0.3949, "least_and_most_buckling_of_a_column_A": [0.04, 0.69], "volume_per_cation_site_A3": 24.26, "density_g_per_cm3": 3.312, "by_element": {"Al": {"coordination": 3.8, "bond_A": 1.913, "bader_charge_e": 2.48, "born_charge_11_33_e": [2.67, 2.7], "shift_against_N_pm_per_MV_per_cm": 0.27, "shift_against_N_pm_per_percent_of_strain": 0.95}, "Sc": {"coordination": 3.8, "bond_A": 2.114, "bader_charge_e": 1.87, "born_charge_11_33_e": [3.05, 3.47], "shift_against_N_pm_per_MV_per_cm": 0.49, "shift_against_N_pm_per_percent_of_strain": 1.83}, "N": {"coordination": 3.8, "bond_A": 1.948, "bader_charge_e": -2.3, "born_charge_11_33_e": [-2.86, -2.96]}, "P": {"coordination": 4.4, "bond_A": 2.393, "bader_charge_e": -2.06, "born_charge_11_33_e": [-2.14, -2.98], "shift_against_N_pm_per_MV_per_cm": 0.07, "shift_against_N_pm_per_percent_of_strain": 0.11}}, "largest_shear_stress_that_the_held_shape_leaves_GPa": 3.6, "vacancies'_and_guest_anions'_sites": [{"what": "P", "bonded_sites": ["Al", "Al", "Al", "Sc"]}, {"what": "P", "bonded_sites": ["Al", "Al", "Al", "Sc"]}, {"what": "P", "bonded_sites": ["Al", "Al", "Sc", "Sc"]}, {"what": "P", "bonded_sites": ["Al", "Sc", "Sc", "Sc"]}], "effective_polar_frequency_11_33_per_cm": [571, 471], "ions'_part_of_the_permittivity_33": {"linear": 8.01, "between fields of ±1 MV/cm": 7.98}, "with_the_ions_clamped": {"e33_C_per_m2": -0.52, "C33_GPa": 360}, "ions'_part_of_e33_C_per_m2": {"linear": 2.39, "between strains of ±0.5%": 2.39}}}}, "changes": {"from": "AlN with Sc on 33.3% of the cation sites, stress-free", "the wurtzite phase's static permittivity along c": {"r²SCAN+rVV10": 0.98, "r²SCAN": 1.11, "PBEsol": 1.15, "LDA": 1.05, "HSE06": 0.86, "methods_agree_on_the_sign": "yes"}, "the wurtzite phase's e33, in C/m²": {"r²SCAN+rVV10": -0.65, "r²SCAN": -0.62, "PBEsol": -0.71, "LDA": -0.76, "HSE06": -0.68, "methods_agree_on_the_sign": "yes"}, "the wurtzite phase's d33 with its plane clamped, in pm/V": {"r²SCAN+rVV10": -4.26, "r²SCAN": -3.87, "PBEsol": -5.42, "LDA": -5.99, "HSE06": -4.45, "methods_agree_on_the_sign": "yes"}, "the wurtzite phase's thickness coupling kt², in %": {"r²SCAN+rVV10": -10.4, "r²SCAN": -9.6, "PBEsol": -12.1, "LDA": -13.5, "HSE06": -10.8, "methods_agree_on_the_sign": "yes"}, "the wurtzite phase's C33, in GPa": {"r²SCAN+rVV10": 30, "r²SCAN": 28, "PBEsol": 33, "LDA": 38, "HSE06": 32, "methods_agree_on_the_sign": "yes"}}, "r²SCAN+rVV10_structure_of_the_wurtzite_phase": {"cell_A": [[9.951, 0.0, 0.0], [0.0, 11.491, 0.0], [0.0, 0.0, 10.185]], "fractional_positions": {"Al": "0.9946 0.0110 0.0048; 0.1605 0.2485 0.9952; 0.9965 0.1617 0.2504; 0.9916 0.0098 0.5038; 0.1192 0.2652 0.5144; 0.9896 0.1697 0.7577; 0.1542 0.4198 0.7596; 0.9907 0.6686 0.2582; 0.1321 0.9085 0.2516; 0.9852 0.5014 0.5121; 0.9869 0.6647 0.7559; 0.1295 0.9144 0.7619; 0.3323 0.1888 0.2326; 0.5092 0.4103 0.2559; 0.5408 0.2604 0.5129; 0.3382 0.4938 0.0039; 0.5106 0.7427 0.9978; 0.5406 0.9024 0.2605; 0.5417 0.7569 0.5185; 0.5398 0.9009 0.7569; 0.8318 0.2463 0.0024; 0.6706 0.1621 0.2576; 0.6803 0.0014 0.5058; 0.8318 0.2497 0.5075; 0.6786 0.1643 0.7531; 0.8318 0.4115 0.7533; 0.6633 0.4960 0.0026; 0.8387 0.9206 0.2632; 0.6800 0.5036 0.5096; 0.8311 0.7523 0.5079; 0.6830 0.6633 0.7582; 0.8385 0.9219 0.7500", "Sc": "0.1569 0.4149 0.2429; 0.9908 0.4969 0.9912; 0.1568 0.7534 0.9891; 0.1279 0.7637 0.5134; 0.3347 0.9990 0.9500; 0.5046 0.2534 0.9921; 0.3379 0.9739 0.4524; 0.3277 0.1962 0.7258; 0.5118 0.4263 0.7480; 0.3351 0.6702 0.2147; 0.3278 0.4608 0.4975; 0.3350 0.6702 0.7371; 0.6745 0.0007 0.0036; 0.8298 0.4090 0.2535; 0.8306 0.7577 0.0008; 0.6745 0.6611 0.2524", "N": "0.9899 0.0033 0.1933; 0.1564 0.2395 0.1828; 0.9858 0.1685 0.4424; 0.1302 0.4158 0.4475; 0.9916 0.0085 0.6919; 0.1308 0.2651 0.6985; 0.9953 0.1714 0.9446; 0.1752 0.4129 0.9501; 0.9889 0.5135 0.1936; 0.1430 0.7517 0.1984; 0.9758 0.6577 0.4482; 0.1354 0.9261 0.4348; 0.9928 0.5020 0.7078; 0.1419 0.7533 0.7203; 0.9887 0.6648 0.9376; 0.1433 0.9287 0.9428; 0.5096 0.2494 0.2003; 0.5314 0.4146 0.4488; 0.5298 0.2529 0.6986; 0.3220 0.1799 0.9332; 0.5005 0.4280 0.9480; 0.3457 0.4851 0.1986; 0.5173 0.7560 0.1838; 0.5404 0.9059 0.4453; 0.3181 0.4863 0.6992; 0.5326 0.7463 0.7016; 0.3426 0.6603 0.9670; 0.5190 0.8973 0.9374; 0.6810 0.0007 0.2102; 0.8329 0.2345 0.1907; 0.6784 0.1641 0.4480; 0.8318 0.4124 0.4613; 0.6797 0.0012 0.6959; 0.8331 0.2490 0.6952; 0.6791 0.1685 0.9372; 0.8153 0.4047 0.9433; 0.6588 0.4898 0.1885; 0.8420 0.7628 0.2063; 0.6809 0.6639 0.4580; 0.8390 0.9175 0.4531; 0.6894 0.5089 0.6953; 0.8358 0.7562 0.7002; 0.6648 0.6546 0.9460; 0.8476 0.9280 0.9347", "P": "0.3408 0.9906 0.1988; 0.3288 0.1971 0.4595; 0.3368 0.9803 0.6958; 0.3419 0.6765 0.4628"}}, "run_times": ["one phase's search with PET-MAD, and its r²SCAN+rVV10 relaxations in our DFT code, 2 runs (96 atoms): 1,157 to 2,529 s each on 8 vCPUs (AMD EPYC, AMD EPYC 9755).", "r²SCAN+rVV10 relaxations and responses to fields and strains, for 1 phase, in our DFT code (96 atoms): 3,356 s on 8 vCPUs (Intel Xeon).", "the phases relaxed again in r²SCAN, in our DFT code, with steps from PET-MAD (96 atoms): 108 s on 8 vCPUs (Intel Xeon).", "r²SCAN relaxations and responses to fields and strains, for 1 phase, in our DFT code (96 atoms): 1,188 s on 16 vCPUs (AMD EPYC).", "the phases relaxed again in PBEsol, in our DFT code, with steps from PET-MAD (96 atoms): 68 s on 8 vCPUs (Intel Xeon).", "PBEsol relaxations and responses to fields and strains, for 1 phase, in our DFT code (96 atoms): 541 s on 16 vCPUs (AMD EPYC).", "the phases relaxed again in LDA, in our DFT code, with steps from PET-MAD (96 atoms): 41 s on 8 vCPUs (Intel Xeon).", "LDA relaxations and responses to fields and strains, for 1 phase, in our DFT code (96 atoms): 469 s on 16 vCPUs (AMD EPYC).", "HSE06 relaxations and responses to fields and strains, for 1 phase, in our DFT code (96 atoms): 6,999 s on 16 vCPUs (Intel Xeon)."]}